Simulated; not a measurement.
{"formula": "SiSe", "space_group": "Cmc2_1", "property": "spin–orbit splittings at the band edges", "method": {"name": "r²SCAN with spin–orbit coupling", "program": "dft", "known_error": "In our tests on 11 semiconductors with no atom heavier than tellurium, r²SCAN's split-off energies were typically 5% under the measured ones (in Carrier and Wei, arXiv:cond-mat/0403409), while its gaps are usually too narrow, and its spin splittings have had only one test against measurement (Sakano et al., arXiv:1205.3005)."}, "notes": ["The bands, and so the gap, were made self-consistent with spin–orbit coupling, with no atom moved.", "Coordinates of k are in the reciprocal axes of the conventional cell."], "caution": "The crystal's structure or ground state is in some doubt; see the notes after the results.", "structure": {"cell": {"a": 3.506, "b": 14.032, "c": 3.967}, "sites": [["Si", "4a", 0, 0.0457, 0], ["Se", "4a", 0, 0.3493, 0.4433]], "relaxed_in": "r²SCAN+rVV10", "starting_structure": "a calculated one from the Alexandria database"}, "values": {"r²SCAN_gap_without_the_coupling_eV": 0.63, "r²SCAN_gap_with_the_coupling_eV": 0.62, "valence_top_at": "near k = (0.08, 1, 0)", "conduction_bottom_at": "Γ", "valence_spin_splitting_meV": 19, "conduction_spin_splitting_meV": 0, "conduction_spin_splitting_coefficient_α_eV_Å": 0.11}, "ground_state": {"method": "r²SCAN+rVV10", "program": "dft", "energy_above_hull_meV_per_atom": 47, "magnetic_order": "none"}, "notes_on_the_results": {"notes": ["Without the coupling, neither edge is a threefold level that lies clear of the other bands, so no split-off energy is given.", "Spins at the valence edge: the band's two branches lie 19 meV apart. The edge lies 0.149 Å⁻¹ from the zone-boundary point k = (0, 1, 0), where time reversal makes them meet, and 20 meV higher than the band there. That is more than the splitting, so the edge has been moved by something else, and no linear coefficient describes it. Close to that point the band's branches part by 2αk, with α of 0.12 eV Å along [1 0 0] and next to nothing across it, which doesn't count as the edge's.", "Spins at the conduction edge: the band's two branches lie within 1 meV of each other. Near Γ they part by 2αk, with a linear coefficient α of 0.11 eV Å along [1 0 0] and next to nothing across it. The spins mix Rashba's pattern with Dresselhaus's. Their component along any one axis makes up at most 87% of their squared length, with each direction of k weighted by its splitting squared. By the same measure, Rashba's pattern makes up 17%.", "The remaining notes are on the crystal's structure and ground state.", "At its size, the gap in r²SCAN+rVV10 is typically 20 to 40% too narrow, by our tests, and can be under half the real one."]}, "run_times": {"this_property": ["r²SCAN single point, 2 runs (4 atoms): 5 s (100 k-points) and 5 s (450 k-points) on 4 vCPUs.", "r²SCAN single point with band energies, 2 runs (4 atoms, 216 k-points): 10 s (bands at 221 k-points) and 12 s (bands at 15 k-points) on 4 vCPUs.", "r²SCAN+SOC single point with band energies (4 atoms, 189 k-points, with a search for the band edges over many further k-points): 8 s on 16 vCPUs (AMD EPYC).", "Together these used 4.3 vCPU-minutes."]}}